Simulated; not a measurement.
{"property": "XPS core-level shifts at a defect", "host": "bixbyite In₂O₃", "formula": "In2O3", "space_group": "Ia-3", "defect": "an interstitial H next to an interstitial O", "symbol": "H_i–O_i(+1)", "charge": 1, "series": ["Core-level shifts of the host's atoms around an interstitial guest next to an interstitial O in bixbyite In₂O₃"], "method": "Every value is calculated by DFT, and not measured, in the plane-wave PAW program VASP 6.6.1. The cell has 160 sites, on a lattice from r²SCAN in our DFT code, with one mean-value k-point, a cutoff of 410 eV and the PAW files H, In_d and O. The start is the lowest state of this charge in an earlier search of many sites, shapes and spins, in r²SCAN and HSE06. Its relaxation is in the meta-GGA r²SCAN, as a closed shell. That state's bonds, charges and core levels are used to choose at most three atoms, within 5.5 Å of the defect. On that structure, r²SCAN, the screened hybrid HSE06 and the GGA PBEsol give each one's binding energy as the difference of two total energies (ΔSCF), without and with a whole core hole. Its electron leaves the cell, the valence electrons relax, and the atoms and the other core electrons are held. The hole has no spin, and there is no spin–orbit coupling. Such an energy holds a constant of the PAW file, so only its shift is given, from a reference in the same supercell. Our own code aligns each cell with the perfect one by its far atoms' core levels, and takes out the potential of a charged defect's images, as Kumagai and Oba's point charges (Phys. Rev. B 89, 195205) in the crystal's calculated static permittivity. Bader charges are from critic2, with the smooth valence density summed in the whole density's basins, so they can differ from all-electron ones. The warm-ups start from neutral atoms' density, which in a charged cell draws a harmless warning from VASP's mixer (BRMIX).", "definitions": "A positive shift is to a higher binding energy. It's that between two peaks of one sample, with one Fermi level, in the limit of few defects. A defect that moves the Fermi level also moves all the peaks together, which isn't counted. A charged defect's own potential is counted, with no screening by free carriers or by a nearby defect of the other sign. The initial-state part is from the Kohn–Sham core level in the ground state, and the screening part is the rest, which is negative where the electrons screen the hole better than at the reference. The final state is the one that an SCF with a closed shell reached, and there are no satellites, widths or intensities. Few atoms lie beside a dilute defect, so a shift doesn't show that its peak could be seen. A small v is a vacancy.", "lab_check": "This method missed its lab check, whose mark was a mean miss of 25%. On 36 shifts of a host's atom with one or two known bonds changed, r²SCAN's mean miss was 0.63 eV, or 56% of the measured shifts' mean size (59% in HSE06 and 52% in PBEsol). Of the 34 that were measured at 0.3 eV or more, it gave 33 the right sign and 1 almost no shift, but it gave the smaller shift of Si–H in silicon the wrong sign. All are lines of O, C, Si, Ge or As, so no metal's line was checked, and none was measured at a lone defect in a bulk crystal. They are of the same bond at a surface, at an interface or in a film, where its strain, screening and charge differ. Our shift was too large in 13 of the 14 where our defect was charged (mostly O–H), and too small in 15 of the 22 where it was neutral. On 6 shifts between two forms of a guest, mostly in heavily doped or implanted samples, r²SCAN's mean miss was 2.55 eV (89%), with every sign right. Most of that miss is from two shifts in SiO₂ between forms of opposite charge, which it made about 2.5 times too large.", "known_error": "In our tests in r²SCAN, a cell about twice as large moved 35 shifts at 16 charged defects by a mean 0.02 eV (1.5% of their mean size) and at most 0.08, and 12 shifts at 6 neutral ones by a mean 0.04 eV (6%) and at most 0.15, at a deep defect in silicon. A cutoff of 600 eV with harder PAW files for the light elements moved 20 shifts by a mean 0.01 eV (0.7%). Like atoms' core levels in the perfect cells differ by up to 0.04 eV, and mostly by under 0.01, so a shift of under 0.1 eV means little. Searching 61 defects again, with three times the random moves, found a lower state at 7 of their 183 stable charges (4%).", "notes": ["H has no core level."], "lines": [{"line": "O 1s", "atom": "O3", "which": "an O that is bonded to H, and is on or near a site of its own, 1.0 Å from the nearest part of the defect", "neighbours_in_r²SCAN": "1 H at 1.03 Å, 4 In at 2.23 to 2.41 Å and 1 O at 2.42 Å", "Bader_charge_in_r²SCAN_e": -1.36, "against": "the line of O in the perfect crystal", "shift_eV": {"r²SCAN": 1.79, "HSE06": 1.81, "PBEsol": 1.59}, "agreement_between_methods": "The three methods agree on the sign. They span 0.22 eV, or 13% of their mean size.", "parts_in_r²SCAN_eV": {"initial_state": 1.24, "screening": 0.55}, "alignment_and_images_included_in_r²SCAN_eV": 0.34, "reference_sites_in_r²SCAN": [{"neighbours": "4 In at 2.13 to 2.23 Å", "Bader_charge_e": -1.29}]}, {"line": "In 3d", "atom": "In6", "which": "the In whose bonds the defect changes most, or one of several such, which is on or near a site of its own, 2.2 Å from the nearest part of the defect", "neighbours_in_r²SCAN": "7 O at 2.12 to 2.35 Å", "Bader_charge_in_r²SCAN_e": 1.96, "against": "the line of In on the same kind of site in the perfect crystal", "shift_eV": {"r²SCAN": 0.73, "HSE06": 0.74, "PBEsol": 0.67}, "shift_from_the_mean_line_of_all_its_sites_eV": {"r²SCAN": 0.75, "HSE06": 0.76, "PBEsol": 0.68}, "agreement_between_methods": "The three methods agree on the sign. They span 0.07 eV, or 10% of their mean size.", "parts_in_r²SCAN_eV": {"initial_state": 0.7, "screening": 0.03}, "alignment_and_images_included_in_r²SCAN_eV": 0.33, "reference_sites_in_r²SCAN": [{"share": 0.25, "neighbours": "6 O at 2.18 Å", "Bader_charge_e": 1.94, "shift_from_the_mean_eV": -0.04}, {"is_this_atom's": true, "share": 0.75, "neighbours": "6 O at 2.13 to 2.23 Å", "Bader_charge_e": 1.93, "shift_from_the_mean_eV": 0.01}]}, {"line": "O 1s", "atom": "O4", "which": "of the O at and around the defect, the one with the largest initial-state shift, which is bonded to the defect's own O", "neighbours_in_r²SCAN": "1 O at 1.49 Å and 3 In at 2.16 to 2.25 Å", "Bader_charge_in_r²SCAN_e": -0.72, "against": "the line of O in the perfect crystal", "shift_eV": {"r²SCAN": 2.74, "HSE06": 2.88, "PBEsol": 2.6}, "agreement_between_methods": "The three methods agree on the sign. They span 0.28 eV, or 10% of their mean size.", "parts_in_r²SCAN_eV": {"initial_state": 2.37, "screening": 0.37}, "alignment_and_images_included_in_r²SCAN_eV": 0.34, "reference_sites_in_r²SCAN": [{"neighbours": "4 In at 2.13 to 2.23 Å", "Bader_charge_e": -1.29}]}], "structure_in_r²SCAN": {"shape": "One O lies between the sites, with 1 H at 1.46 Å, 1 O at 1.49 Å and 2 In at 2.13 to 2.25 Å. One H lies between the sites, with 1 O at 1.03 Å. Those two atoms are 1.46 Å apart. Of the host's other atoms, these have drawn apart: In–O from 2.21 to 3.04 Å.", "largest_force_eV_per_Å": 0.03, "triplet_above_the_closed_shell_at_this_structure_and_k_point_eV": 2.33, "nearest_and_most_shifted_atoms": {"columns": "atom, x, y and z (Å from the defect's middle), Bader charge (e), and initial-state shift (eV; In 3d and O 1s) from its own site in the perfect crystal, or for one of the defect's own atoms from its reference", "rows": ["O1 0.632 0.334 -0.149 -0.71 +2.18", "H2 -0.632 -0.333 0.149 +0.65 –", "O3 -1.512 -0.795 -0.107 -1.36 +1.24", "O4 -0.023 1.643 -0.413 -0.72 +2.37", "In5 2.141 0.438 1.347 +1.94 +0.24", "In6 -0.596 0.189 -2.031 +1.96 +0.70", "In7 -0.576 -2.441 1.284 +1.93 +0.61", "O8 0.868 -1.062 2.217 -1.28 +0.29", "In9 -3.150 -0.094 1.240 +1.94 +0.40", "O10 3.094 1.765 -0.202 -1.28 +0.38", "O11 3.148 -1.033 0.232 -1.27 +0.27", "In12 1.652 2.792 -1.380 +1.94 +0.42", "O13 -1.909 -1.363 2.595 -1.28 +0.44", "O14 0.759 -1.419 -2.556 -1.28 +0.34", "O15 -1.966 1.418 2.170 -1.29 +0.35", "O16 0.812 1.747 2.538 -1.28 +0.53", "In17 -2.796 -2.380 -1.383 +1.94 +0.57", "O18 -2.057 -1.042 -2.945 -1.27 +0.63"]}, "primitive_cell_Å": ["5.0785 5.0785 5.0785", "5.0785 -5.0785 -5.0785", "-5.0785 5.0785 -5.0785"], "supercell_matrix": [[-1, 1, 0], [-1, -1, -2], [-1, -2, -1]], "nearest_image_Å": 14.4}, "run_times": ["r²SCAN relaxation in VASP, with core levels and a triplet's single point (162 atoms): 1,810 s on 16 vCPUs (AMD EPYC).", "r²SCAN relaxation of the perfect cell in VASP, with core levels and Bader charges (160 atoms): 545 s on 16 vCPUs (AMD EPYC).", "r²SCAN single point in VASP, and its Bader charges in critic2, 2 runs (160 to 162 atoms): 673 to 965 s each on 16 vCPUs (AMD EPYC).", "r²SCAN single points without a core hole and with each, in VASP, from a semilocal warm-up, 3 runs (160 to 162 atoms): 1,473 to 2,514 s each on 16 vCPUs (AMD EPYC, Intel Xeon).", "HSE06 single point without a core hole, in VASP, from a semilocal warm-up, 2 runs (160 to 162 atoms): 1,576 to 1,614 s each on 16 vCPUs (Intel Xeon).", "HSE06 single point with a core hole, in VASP, from a semilocal warm-up, 6 runs (160 to 162 atoms): 1,408 to 3,084 s each on 16 vCPUs (AMD EPYC, Intel Xeon).", "PBEsol single points without a core hole and with each, in VASP, from a semilocal warm-up, 3 runs (160 to 162 atoms): 446 to 1,371 s each on 16 vCPUs (AMD EPYC).", "PBEsol single point without a core hole, in VASP, from a semilocal warm-up (160 atoms): 215 s on 16 vCPUs (AMD EPYC)."]}